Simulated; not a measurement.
{"formula": "SrLaMg6", "space_group": "Amm2", "property": "Bader charges", "method": {"name": "r²SCAN, with Bader's analysis of the density", "program": "our DFT code", "known_error": "In our tests on over 100 crystals, our DFT code's and VASP's mean charges of an element differed by 0.01 e in the median, and by about 0.3 e at most, in perchlorates, where our DFT code's match a calculation with all the electrons."}, "notes": ["Sites are numbered by element in the order of the structure's list, and are given only where an element's atoms differ by 0.05 e or more.", "A Bader charge is not an oxidation state: in a salt it's usually smaller, and in an alloy it also counts how the atoms share the space.", "Our own script averages the atoms' charges, and gives any maximum of the density on a bond between two like atoms of a non-metal or metalloid to those atoms.", "Electrons between the atoms, as in an electride, count as an atom's unless the density has a maximum there."], "caution": "The crystal's structure or ground state is in some doubt; see the notes after the results.", "values": {"mean_charges_e": {"Sr": 1.18, "La": 0.78, "Mg": -0.33}, "charges_of_unlike_sites_e": {"Mg1": -0.21, "Mg2": -0.23, "Mg3": -0.38, "Mg4": -0.38}, "mean_basin_volumes_Å3": {"Sr": 22.7, "La": 32.2, "Mg": 29.2}}, "structure": {"cell": {"a": 5.287, "b": 7.283, "c": 11.949}, "sites": [["Sr", "2a", 0, 0, 0], ["La", "2b", 0.5, 0, 0.3079], ["Mg", "2a", 0, 0, 0.4895], ["Mg", "2b", 0.5, 0, 0.8095], ["Mg", "4d", 0, 0.2233, 0.739], ["Mg", "4e", 0.5, 0.2141, 0.571]], "relaxed_in": "r²SCAN", "starting_structure": "a calculated one from the Alexandria database"}, "ground_state": {"method": "r²SCAN", "program": "our DFT code", "energy_above_hull_meV_per_atom": 85, "magnetic_order": "none"}, "notes_on_the_results": {"notes": ["The remaining notes are on the crystal's structure and ground state.", "Learned potentials relaxed some other structures of this formula and put them higher, and DFT didn't calculate them, so one may still be lower."]}, "run_times": {"this_property": ["Our DFT code, r²SCAN single point with Bader charges (8 atoms, 420 k-points): 34 s on 4 vCPUs (AMD EPYC)."]}}